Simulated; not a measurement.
{"formula": "AgMnSeF2", "space_group": "P4/mmm", "property": "orbital make-up of the electronic states", "method": {"name": "r²SCAN, with Löwdin's projections of the states", "program": "our DFT code", "known_error": "In our tests on 61 crystals, our DFT code and VASP agreed within 0.05 eV on a centre and 1 point on a share nine times in ten, but another choice of orbitals often changes a share by 10 to 60% of itself, and typically moves a centre by 0.1 eV, or by 0.3 for an early metal's d and 0.7 for a metal's p."}, "notes": ["Our DFT code projects the states on free atoms' orbitals, made orthogonal by Löwdin's method, and our own script averages over energy, so counts and shares are approximate.", "A shell's centre is the mean energy of the middle 80% of its filled states, over all its element's atoms, and its marks are the means around their 10% and 90% points. Its count includes its share of the bonds, so a formally empty shell has one too.", "What a shell has below the lowest energy that is counted, as in the 2s bands of N, O and F, is left out, so its count can be short.", "Energies are from the Fermi level, and states are counted down to −12 eV. A shell may have gaps between its marks, so its centre is a mean and needn't be a level. Weight in a distant band can pull a mark far out, and the centre too.", "Densities of states are of both spins, and are converged to about 5%, except beside narrow peaks and in dips. Those at the Fermi level are averaged over about 0.1 eV, so beside a steep edge they take in its tail.", "The rest of the states lies in shells that aren't named, such as most elements' outer s, or in no orbital, as between the atoms. Most metals' empty p shells aren't projected on, so their neighbours' counts and shares take in part of that weight.", "These states are calculated without spin–orbit coupling, which would split Se 4p.", "The remaining notes are on the crystal's structure and ground state.", "Without a U, r²SCAN can turn an insulating oxide or halide with moments into a metal.", "r²SCAN can give a metal moments that are too large, or that the real one lacks, and can choose the wrong order."], "values": {"filled_shells": {"Ag 4d": {"electrons_per_atom": 9.8, "centre_eV": -3.67, "lower_mark_eV": -4.7, "upper_mark_eV": -2.5}, "Mn 3d": {"electrons_per_atom": 5.0, "centre_eV": -3.3, "lower_mark_eV": -6.8, "upper_mark_eV": -1.3}, "Se 4p": {"electrons_per_atom": 4.8, "centre_eV": -2.78, "lower_mark_eV": -5.2, "upper_mark_eV": -0.8}, "F 2p": {"electrons_per_atom": 5.7, "centre_eV": -5.88, "lower_mark_eV": -7.6, "upper_mark_eV": -3.7}}, "states_at_the_fermi_level_per_eV_per_atom": 0.23, "mean_states_per_eV_per_atom_in_ranges_from_the_fermi_level": {"−1.5 to 0 eV": 0.31, "−0.3 to 0 eV": 0.25, "0 to 0.3 eV": 0.22, "0 to 1.5 eV": 0.13}, "shares_at_the_fermi_level_percent": {"Se 4p": 44, "Mn 3d": 30, "Ag 4d": 11, "F 2p": 11, "the rest": 5}, "states_at_the_fermi_level_per_eV_per_atom_of_its_element": {"Ag 4d": 0.12, "Mn 3d": 0.34, "Se 4p": 0.5, "F 2p": 0.061}}, "structure": {"cell": {"a": 3.875, "c": 5.474}, "sites": [["Ag", "1a", 0, 0, 0], ["Mn", "1d", 0.5, 0.5, 0.5], ["Se", "1c", 0.5, 0.5, 0], ["F", "2e", 0, 0.5, 0.5]], "relaxed_in": "r²SCAN", "starting_structure": "a calculated one from the Alexandria database"}, "ground_state": {"method": "r²SCAN", "program": "our DFT code", "energy_above_hull_meV_per_atom": 95, "magnetic_order": "ferromagnetic"}, "notes_on_the_results": {"notes": ["Within 1.5 eV of the Fermi level the density of states, per eV and atom and averaged over about 0.1 eV, is highest (0.45) at −1.35 eV. Unaveraged, it is under 0.002, as in a gap or a very light band, from about +1.24 to +1.49 eV."]}, "run_times": {"this_property": ["Our DFT code, r²SCAN single point with density of states (5 atoms, 567 k-points, 3,468-point k-mesh for the density of states, spin-polarised): 16 s on 16 vCPUs (AMD EPYC)."]}}